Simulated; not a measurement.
{"formula": "GaSn", "space_group": "Cmcm", "property": "relaxed structure and formation energy", "method": {"name": "r²SCAN", "program": "dft", "known_error": "On alloys and other crystals with few anions or none in our tests, it missed measured formation enthalpies by 0.05 eV per atom and volumes by 1.5% on average. Its competing phases and elements may have used any of our builds. Put on one zero, their energies agreed within 0.13 meV per atom in nine of ten, but about one magnetic run in fifty ended in another state."}, "notes": ["The values with spin–orbit coupling rest on a further run, with no atom moved. All the others leave it out.", "The hull is built from a list of measured and predicted phases of these elements, in the same method. Most of those were relaxed by a learned potential and then loosely by DFT, which in a few left the potential's cell as it was.", "The states at the Fermi level are averaged over about 0.1 eV.", "The formation energy is relative to α-Ga and grey Sn.", "Our list of phases has no other structure of this formula, so none was compared.", "r²SCAN puts grey tin, the reference for Sn, about 0.1 eV per atom too far below white tin, the metal (against the real difference in Mehl et al., arXiv:2010.07168). So a metal's formation energy can be about 0.1 eV too high for each Sn atom, as our fit to measured intermetallics also finds, with a wide scatter. That changes its energy above the hull only where elemental Sn is a competing phase."], "structure": {"cell": {"a": 3.013, "b": 17.901, "c": 3.442}, "sites": [["Ga", "4c", 0, 0.2063, 0.25], ["Sn", "4c", 0, 0.9261, 0.25]], "relaxed_in": "r²SCAN", "before_relaxation": {"source": "a calculated one from the Alexandria database", "space_group": "P2_1/m", "cell": {"a": 3.214, "b": 4.065, "c": 7.328, "beta": 96.42}, "sites": [["Ga", "2e", 0.2138, 0.25, 0.405], ["Sn", "2e", 0.4191, 0.25, 0.8329]]}}, "values": {"formation_energy_eV_per_atom": 0.142, "energy_above_hull_meV_per_atom": 142, "cohesive_energy_eV_per_atom": 2.91, "band_gap_eV": 0.0, "states_at_fermi_level_per_eV_per_atom": 0.44, "unenhanced_sommerfeld_coefficient_mJ_per_K2_per_mol_of_atoms": 1.04, "density_g_per_cm3": 6.74, "volume_Å3_per_atom": 23.21, "magnetic_order": "none", "formation_energy_with_spin_orbit_eV_per_atom": 0.144, "band_gap_with_spin_orbit_eV": 0.0, "states_at_fermi_level_with_spin_orbit_per_eV_per_atom": 0.44, "dimensions_of_bonding": 3, "is_polar": false, "nearest_neighbours_Å": {"Ga–Ga": 2.77, "Ga–Sn": 2.93}, "neighbours": {"Ga": "6 Ga (4 at 2.77 and 2 at 3.01 Å) and 2 Sn at 2.93 Å", "Sn": "2 Ga at 2.93 Å and 6 Sn (2 at 3.01, 2 at 3.16 and 2 at 3.44 Å)"}, "lowest_mixture_of_other_formulas": [{"formula": "Ga", "share_of_atoms": 0.5}, {"formula": "Sn", "share_of_atoms": 0.5}], "energy_above_that_mixture_meV_per_atom": 142}, "notes_on_the_results": {"notes": ["DFT reaches this structure both by itself and after a learned potential has taken the relaxation's first steps. No distortion of lower symmetry was looked for, except any that an order of spins or orbitals brings, so the crystal may be unstable against one.", "The crystal's relaxation began in space group P2_1/m with 4 atoms in the primitive cell, and ended within 0.03 Å of the higher symmetry of space group Cmcm.", "No moments survive from a start with parallel spins."]}, "run_times": {"relaxation_and_ground_state": ["The learned potential PET-MAD, first guess at the structure, which DFT may not use (4 atoms): 10 s on 4 vCPUs (AMD EPYC).", "r²SCAN single point, 4 runs (4 atoms): from 10 s (324 k-points, light settings) to 15 s (324 k-points, spin-polarised, light settings) on 4 vCPUs (Intel Xeon), summing to 52 s.", "r²SCAN relaxation, 3 runs (4 atoms): from 14 s (168 k-points, 4 steps) to 32 s (160 k-points, 17 steps) on 4 vCPUs (Intel Xeon), summing to 69 s.", "r²SCAN relaxation, 2 runs (4 atoms, 9 steps): 15 s (420 k-points) and 59 s (2,376 k-points) on 16 vCPUs (Intel Xeon).", "r²SCAN single point with band energies (4 atoms, 520 k-points, bands at 606 k-points): 8 s on 16 vCPUs (Intel Xeon).", "r²SCAN single point with density of states (4 atoms, 1,824 k-points): 19 s on 16 vCPUs (Intel Xeon).", "r²SCAN+SOC single point with density of states (4 atoms, 1,824 k-points): 56 s on 16 vCPUs (Intel Xeon).", "Together these used 51 vCPU-minutes."]}}